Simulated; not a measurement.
{"formula": "CuMgCl4", "space_group": "P2_1/c", "property": "relaxed structure and formation energy", "method": {"name": "r²SCAN+rVV10", "program": "dft", "known_error": "On layered crystals in our tests, it missed measured formation enthalpies by 0.08 eV per atom and volumes by 1.9% on average. Its competing phases and elements may have used any of our builds. Put on one zero, their energies agreed within 0.13 meV per atom in nine of ten, but about one magnetic run in fifty ended in another state."}, "notes": ["A learned potential took the relaxation's first steps, and DFT finished it. No distortion of lower symmetry was looked for, except any that an order of spins or orbitals brings, so the crystal may be unstable against one.", "The hull is built from a list of measured and predicted phases of these elements, in the same method. Most of those were relaxed by a learned potential and then loosely by DFT, which in a few left the potential's cell as it was.", "In our tests the cohesive energies of 22 transition metals missed by 0.4 eV per atom on average, and a compound carries its elements' errors in proportion.", "A label such as Cl1 counts that element's sites, in the structure's order.", "The formation energy is relative to fcc Cu, hcp Mg and Cl₂ molecules.", "Our list of phases has no other structure of this formula, so none was compared.", "Its gap is called direct or indirect in the zone of the magnetic cell, which is twice as large as the crystal's primitive cell and folds its bands.", "Without a U, the gap in r²SCAN+rVV10 of a compound with moments on an open d shell can be several times too narrow.", "r²SCAN+rVV10 can choose the wrong magnetic order, or give one to a crystal that really has none."], "values": {"formation_energy_eV_per_atom": -1.492, "energy_above_hull_meV_per_atom": 25, "cohesive_energy_eV_per_atom": 3.36, "band_gap_eV": 0.91, "gap_is_direct": false, "least_direct_gap_eV": 0.97, "density_g_per_cm3": 3.0, "volume_Å3_per_atom": 21.16, "magnetic_order": "antiferromagnetic", "kind_of_order_is_decided_in_this_method": true, "net_moment_μB_per_formula_unit": 0.0, "dimensions_of_bonding": 2, "is_polar": false, "nearest_neighbours_Å": {"Cu–Cl": 2.31, "Mg–Cl": 2.46}, "neighbours": {"Cu": "6 Cl (2 at 2.31, 2 at 2.33 and 2 at 2.72 Å) [CuCl₆ octahedron, uneven bonds]", "Mg": "6 Cl (2 at 2.46, 2 at 2.51 and 2 at 2.52 Å) [MgCl₆ octahedron, angles 82 to 98°]", "Cl1": "1 Cu at 2.33 Å and 2 Mg at 2.51 and 2.52 Å", "Cl2": "2 Cu at 2.31 and 2.72 Å and 1 Mg at 2.46 Å"}, "shortest_distances_of_other_pairs_Å": {"Cu–Mg": 3.53, "Cu–Cu": 3.64, "Mg–Mg": 3.64}, "lowest_mixture_of_other_formulas": [{"formula": "CuCl2", "space_group": "C2/m", "share_of_atoms": 0.5, "formation_energy_eV_per_atom": -0.804, "structure_is_from": "the Materials Project"}, {"formula": "MgCl2", "space_group": "R-3m", "share_of_atoms": 0.5, "formation_energy_eV_per_atom": -2.229, "structure_is_from": "the Materials Project"}], "energy_above_that_mixture_meV_per_atom": 25}, "structure": {"cell": {"a": 6.059, "b": 3.639, "c": 12.902, "beta": 116.79}, "sites": [["Cu", "2a", 0, 0, 0], ["Mg", "2d", 0.5, 0, 0.5], ["Cl", "4e", 0.2055, 0.0021, 0.8844], ["Cl", "4e", 0.284, 0.579, 0.1208]], "relaxed_in": "r²SCAN+rVV10", "before_relaxation": {"source": "a calculated one from the Alexandria database", "space_group": "P2_1/c", "cell": {"a": 6.124, "b": 3.713, "c": 14.055, "beta": 114.54}, "sites": [["Cu", "2a", 0, 0, 0], ["Mg", "2d", 0.5, 0, 0.5], ["Cl", "4e", 0.2165, 0.0037, 0.8955], ["Cl", "4e", 0.2752, 0.5871, 0.1096]]}}, "notes_on_the_results": {"notes": ["Through its 6 Cl, Cu shares edges with 2 Cu and 4 Mg. Through its 6 Cl, Mg shares edges with 4 Cu and 2 Mg.", "The strongest bonds, judged by their lengths, form layers, and the shortest contact between those is Cl–Cl at 3.65 Å."]}, "run_times": {"relaxation_and_ground_state": ["The learned potential PET-MAD, first guess at the structure, which DFT may not use (12 atoms): 23 s on 4 vCPUs (Intel Xeon).", "r²SCAN+rVV10 single point, 4 runs (12 atoms): from 11 s (60 k-points, light settings) to 24 s (32 k-points, spin-polarised) on 4 vCPUs (Intel Xeon), summing to 70 s.", "r²SCAN+rVV10 single point, 17 runs (spin-polarised): from 8 s (12 atoms, 60 k-points, light settings) to 37 s (12 atoms, 70 k-points, light settings) on 16 vCPUs (Intel Xeon), summing to 4.2 min.", "r²SCAN+rVV10 relaxation, 4 runs (spin-polarised): from 23 s (12 atoms, 168 k-points, 2 steps) to 30 s (12 atoms, 144 k-points, 2 steps) on 16 vCPUs (Intel Xeon), summing to 1.8 min.", "r²SCAN+rVV10 single point with band energies, 2 runs (24 atoms, 84 k-points, spin-polarised): 26 s (bands at 14 k-points) and 56 s (bands at 109 k-points) on 16 vCPUs (Intel Xeon).", "Together these used 2.1 vCPU-hours."]}}